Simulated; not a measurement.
{"material": "LaPdCd2", "space_group": "Cmcm (63)", "method": "Plane-wave PAW DFT in our DFT code, on a perfect, fully ordered crystal, which may really be disordered, or stable only at another pressure or temperature. The main method, r²SCAN, relaxed it at 0 K within its space group, and searched its primitive cell for a lower electronic or magnetic state. Its Fermi surface is in r²SCAN, PBEsol, LAK (the meta-GGA of Lebeda, Aschebrock and Kümmel), HSE06 and r²SCAN with spin–orbit coupling, all from that structure and any moments, with no further search. Spin–orbit coupling is left out unless it's named. The interpolated bands were cut into sheets at a row of energies, for a thermal mean at 295 K, and Chambers's formula was summed over the electrons' semiclassical orbits on them, without magnetic breakdown. Except in any section on phonons, the scattering isn't calculated. Every state is assumed to have either the same mean free path λ or the same relaxation time, whose size then cancels from the weak-field Hall coefficient. In PBEsol and r²SCAN with spin–orbit coupling the sheets are the program's coarser ones, since the run with the usual ones failed. The Hall tensors for assumed scattering in PBEsol and r²SCAN with spin–orbit coupling, at 295 K, and any bands' parts of them, come instead from further runs, in which our own code summed the weak-field limit of Chambers's formula over the sheets' triangles, with no orbits. Those sheets were cut at the usual accuracy.", "definitions": "The Hall tensor R is that of E = (R B) × J, and is negative for electrons. Its mean is a third of its trace. The Hall density is 1/|eR|, from that mean, and counts the carriers only for a single round pocket. ρλ is the resistivity times an equal path, and its mean is that of the mean conductivity. The Hall mobility is the size of the mean R over the mean resistivity, so in an anisotropic metal it mixes directions. It's left out where the anisotropy is extreme, or puts it above the mobility for every choice of axes. The ballistic conductance is per area of the named plane. x lies along a, y in the plane of a and b, and z at right angles to both.", "tests": "Our tests, as shares of a Hall tensor's largest component (or of 0.5e-10 m³/C, if that is more), for assumed scattering: in the main method, finer meshes and sheets moved about 4,000 metals' tensors at 0 K by a median 0.3%, about one in 100 by over 10%, and the worst by 56%. Our own sum over the triangles stands in for the orbits where the usual sheets failed, where ρλ differs over tenfold between directions, or where the tensors at 0 and 295 K lie very far apart. In PBEsol, VASP with BoltzTraP2 repeated 131 cells of up to 8 atoms within a median 2.5% for equal paths and 5% for equal times, though a tenth were over about 20% off, and the worst 73%. The finer settings moved the mean transverse magnetoresistance at 100 T nm by a median 0.3% of itself and up to 20%, where it's over 0.001%. HSE06's k-mesh is twice as coarse as the others', and neither it nor the phonons' meshes were tested.", "lab_check": "Our Hall coefficients missed their lab check, which was fixed beforehand for equal paths. In 15 nonmagnetic compounds at room temperature, two of them silicides and none an aluminide, the main method's differed from the measured ones by a median 59%, with one sign wrong, and 5 of 14 elements' signs were wrong too. For equal times the compounds' differed by 57%, with no sign wrong. With the phonons' own scattering they differed by 39%, with no sign wrong, in the 14 that gave a value. Most of the measurements are of films or were read off figures, and three doubtful ones were left out. Other studies of three of our worst misses, which we looked for only afterwards, differ from those used by up to tenfold and lie nearer to ours, so these figures may overstate our errors up to twofold.", "series": ["Crystals in Cmcm with 2 La, 2 Pd and 4 X in the primitive cell: Hall coefficients"], "doubts": ["Some of these results are doubtful; see the notes after them."], "with_the_phonons'_scattering": "Its phonons weren't calculated, so its stability is unchecked too.", "Hall_coefficient_at_295_K_for_assumed_scattering_1e-10_m3_C": {"r²SCAN": {"equal_mean_free_paths": {"field along a": 1.75, "field along b": 4.82, "field along c": 4.19, "mean": 3.59}, "equal_relaxation_times": {"field along a": -0.585, "field along b": 3.34, "field along c": 2.79, "mean": 1.85}}, "PBEsol": {"equal_mean_free_paths": {"field along a": 2.54, "field along b": 3.78, "field along c": 4.23, "mean": 3.52}, "equal_relaxation_times": {"field along a": -0.152, "field along b": 1.49, "field along c": 2.14, "mean": 1.16}}, "LAK": {"equal_mean_free_paths": {"field along a": 0.758, "field along b": 4.92, "field along c": 4.38, "mean": 3.35}, "equal_relaxation_times": {"field along a": -1.33, "field along b": 2.94, "field along c": 2.96, "mean": 1.52}}, "HSE06": {"equal_mean_free_paths": {"field along a": 1.11, "field along b": 4.85, "field along c": 4.09, "mean": 3.35}, "equal_relaxation_times": {"field along a": -0.775, "field along b": 3.04, "field along c": 2.3, "mean": 1.52}}, "r²SCAN with spin–orbit coupling": {"equal_mean_free_paths": {"field along a": 1.25, "field along b": 4.65, "field along c": 4.25, "mean": 3.38}, "equal_relaxation_times": {"field along a": -0.4, "field along b": 3.62, "field along c": 2.78, "mean": 2.0}}}, "its_mean_for_equal_paths": {"sign": "All 5 methods with a value have it positive, though they share that assumption.", "range_across_methods_1e-10_m3_C": 0.24, "as_percent_of_their_mean_size": 7.0}, "from_that_mean": {"r²SCAN": {"sign": "as of holes", "Hall_density_1e22_per_cm3": 1.74, "Hall_density_per_atom": 0.405, "Hall_mobility_for_each_nm_of_path_cm2_V_s": 1.61}, "PBEsol": {"sign": "as of holes", "Hall_density_1e22_per_cm3": 1.78, "Hall_density_per_atom": 0.413, "Hall_mobility_for_each_nm_of_path_cm2_V_s": 1.64}, "LAK": {"sign": "as of holes", "Hall_density_1e22_per_cm3": 1.86, "Hall_density_per_atom": 0.433, "Hall_mobility_for_each_nm_of_path_cm2_V_s": 1.48}, "HSE06": {"sign": "as of holes", "Hall_density_1e22_per_cm3": 1.86, "Hall_density_per_atom": 0.433, "Hall_mobility_for_each_nm_of_path_cm2_V_s": 1.5}, "r²SCAN with spin–orbit coupling": {"sign": "as of holes", "Hall_density_1e22_per_cm3": 1.84, "Hall_density_per_atom": 0.429, "Hall_mobility_for_each_nm_of_path_cm2_V_s": 1.5}}, "by_band_in_r²SCAN_for_equal_paths": {"about": "The bands near the Fermi level, upwards in energy, but for those with next to no part. Two that a screw axis sticks together on a face of the zone count as one.", "bands": [{"percent_of_the_conductivity": 21.5, "part_of_the_mean_Hall_coefficient_1e-10_m3_C": 4.08}, {"percent_of_the_conductivity": 78.5, "part_of_the_mean_Hall_coefficient_1e-10_m3_C": -0.491}]}, "magnetoresistance": {"about": "The rise of the resistivity in a field, in % and to no finer than 0.001, for equal paths. It depends only on the field times the path. A mean is over fields and currents along x, y and z. These values have no lab check.", "transverse_mean": {"r²SCAN": {"100 T nm": 2.8, "1000 T nm": 71.0}, "PBEsol": {"100 T nm": 3.0, "1000 T nm": 75.0}, "LAK": {"100 T nm": 2.6, "1000 T nm": 68.0}, "HSE06": {"100 T nm": 2.7, "1000 T nm": 69.0}, "r²SCAN with spin–orbit coupling": {"100 T nm": 2.8, "1000 T nm": 78.0}}, "longitudinal_mean": {"r²SCAN": {"100 T nm": 1.3, "1000 T nm": 24.0}, "PBEsol": {"100 T nm": 1.4, "1000 T nm": 25.0}, "LAK": {"100 T nm": 1.2, "1000 T nm": 23.0}, "HSE06": {"100 T nm": 1.3, "1000 T nm": 24.0}, "r²SCAN with spin–orbit coupling": {"100 T nm": 1.1, "1000 T nm": 22.0}}, "in_r²SCAN_at_100_T_nm": {"field along x": {"current along x": 0.46, "current along y": 2.0, "current along z": 2.6}, "field along y": {"current along x": 1.4, "current along y": 2.1, "current along z": 7.3}, "field along z": {"current along x": 0.68, "current along y": 3.1, "current along z": 1.4}}}, "Fermi_surface": {"r²SCAN": {"rho_lambda_1e-16_ohm_m2": {"along a": 14.3, "along b": 40.0, "along c": 25.0, "mean": 22.2}, "mean_speed_1e5_m_s": 5.46, "ballistic_conductance_1e15_S_m2": {"(001)": 0.306, "(100)": 0.444, "(010)": 0.218, "(110)": 0.422, "(101)": 0.421, "(011)": 0.286, "(111)": 0.402}}, "PBEsol": {"rho_lambda_1e-16_ohm_m2": {"along a": 14.3, "along b": 36.9, "along c": 23.5, "mean": 21.5}, "mean_speed_1e5_m_s": 5.12, "ballistic_conductance_1e15_S_m2": {"(001)": 0.323, "(100)": 0.45, "(010)": 0.232, "(110)": 0.429, "(101)": 0.429, "(011)": 0.302, "(111)": 0.41}}, "LAK": {"rho_lambda_1e-16_ohm_m2": {"along a": 14.2, "along b": 42.6, "along c": 26.0, "mean": 22.7}, "mean_speed_1e5_m_s": 5.38, "ballistic_conductance_1e15_S_m2": {"(001)": 0.297, "(100)": 0.441, "(010)": 0.209, "(110)": 0.42, "(101)": 0.418, "(011)": 0.276, "(111)": 0.398}}, "HSE06": {"rho_lambda_1e-16_ohm_m2": {"along a": 14.1, "along b": 42.4, "along c": 25.1, "mean": 22.4}, "mean_speed_1e5_m_s": 6.19, "ballistic_conductance_1e15_S_m2": {"(001)": 0.307, "(100)": 0.445, "(010)": 0.209, "(110)": 0.423, "(101)": 0.424, "(011)": 0.282, "(111)": 0.403}}, "r²SCAN with spin–orbit coupling": {"rho_lambda_1e-16_ohm_m2": {"along a": 14.2, "along b": 40.9, "along c": 26.4, "mean": 22.6}, "mean_speed_1e5_m_s": 5.38, "ballistic_conductance_1e15_S_m2": {"(001)": 0.292, "(100)": 0.443, "(010)": 0.214, "(110)": 0.421, "(101)": 0.42, "(011)": 0.276, "(111)": 0.4}}}, "at_0_K": {"Hall_coefficient_1e-10_m3_C": {"r²SCAN": {"equal_mean_free_paths": {"field along a": 1.8, "field along b": 3.53, "field along c": 4.67, "mean": 3.33}, "equal_relaxation_times": {"field along a": -0.647, "field along b": 2.48, "field along c": 3.15, "mean": 1.66}}}, "largest_change_of_a_component_with_finer_meshes_and_sheets_in_r²SCAN": {"equal_mean_free_paths": {"1e-10_m3_C": 0.026, "percent_of_the_largest_component": 0.6}, "equal_relaxation_times": {"1e-10_m3_C": 0.008, "percent_of_the_largest_component": 0.3}}}, "copper_calculated_likewise": {"Hall_coefficient_at_295_K_1e-10_m3_C": {"with_the_phonons'_scattering": {"r²SCAN": -0.399, "PBEsol": -0.389, "RPBE": -0.477}, "equal_mean_free_paths": {"r²SCAN": -0.357, "PBEsol": -0.358, "LAK": -0.35, "HSE06": -0.375}, "equal_relaxation_times": {"r²SCAN": -0.452, "PBEsol": -0.453, "LAK": -0.444, "HSE06": -0.472}}, "transverse_magnetoresistance_at_100_T_nm_percent": {"r²SCAN": 0.027, "PBEsol": 0.027, "LAK": 0.027, "HSE06": 0.028}}, "structure_in_r²SCAN": {"conventional_cell": {"lengths_A": [4.3312, 10.1331, 8.4739], "angles_deg": [90.0, 90.0, 90.0]}, "primitive_vectors_A": [[2.1656, -5.0666, 0.0], [2.1656, 5.0666, 0.0], [0.0, 0.0, 8.4739]], "fractional_sites": [["La", 0.9363, 0.0637, 0.25], ["La", 0.0637, 0.9363, 0.75], ["Pd", 0.2192, 0.7808, 0.25], ["Pd", 0.7808, 0.2192, 0.75], ["Cd", 0.6463, 0.3537, 0.0484], ["Cd", 0.3537, 0.6463, 0.5484], ["Cd", 0.6463, 0.3537, 0.4516], ["Cd", 0.3537, 0.6463, 0.9516]]}, "notes_on_the_results": {"doubts": ["In HSE06 the program warned of a possible lower state, with a gap or unpaired spins, though true metals can get that warning too. None was searched for.", "For a field along at least one axis, the Hall coefficient's sign depends on the scattering.", "In r²SCAN its ρλ differs 2.8-fold between directions, so a polycrystal's Hall coefficient can lie far from this mean."]}, "run_times": ["r²SCAN relaxation of the crystal, with a search for lower electronic states, in our DFT code (8 atoms): 250 s on 32 vCPUs (Intel Xeon).", "r²SCAN Fermi sheets at 295 K, with their orbits in a magnetic field, in our DFT code (8 atoms): 458 s on 16 vCPUs (Intel Xeon).", "r²SCAN Fermi sheets at 0 K, with their orbits in a magnetic field, in our DFT code, 2 runs (8 atoms): 47 to 110 s each on 16 vCPUs (AMD EPYC 9755, Intel Xeon).", "PBEsol Fermi sheets at 295 K, with their orbits in a magnetic field, in our DFT code, in which at least one calculation stopped for want of memory: 164 s on 16 vCPUs (AMD EPYC 9755).", "PBEsol Fermi sheets at 295 K, with their orbits in a magnetic field, in our DFT code (8 atoms): 55 s on 16 vCPUs (Intel Xeon).", "LAK Fermi sheets at 295 K, with their orbits in a magnetic field, in our DFT code (8 atoms): 202 s on 16 vCPUs (Intel Xeon).", "HSE06 Fermi sheets at 295 K, with their orbits in a magnetic field, in our DFT code (8 atoms): 206 s on 16 vCPUs (AMD EPYC).", "r²SCAN with spin–orbit coupling Fermi sheets at 295 K, with their orbits in a magnetic field, in our DFT code, in which at least one calculation stopped for want of memory: 584 s on 16 vCPUs (Intel Xeon).", "r²SCAN with spin–orbit coupling Fermi sheets at 295 K, with their orbits in a magnetic field, in our DFT code (8 atoms): 97 s on 16 vCPUs (AMD EPYC).", "PBEsol Fermi sheets at 295 K, for the sum over their triangles, in our DFT code, 2 runs (8 atoms): 32 to 187 s each on 16 vCPUs (AMD EPYC).", "r²SCAN with spin–orbit coupling Fermi sheets at 295 K, for the sum over their triangles, in our DFT code, 2 runs (8 atoms): 229 to 1,321 s each on 16 vCPUs (AMD EPYC, Intel Xeon)."]}